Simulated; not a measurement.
{"formula": "C12H23NO4", "space_group": "Cc", "property": "refractive index and optical absorption", "method": {"name": "r²SCAN+rVV10 by independent particles, moved to HSE06's gap, without excitons, local fields, phonons or spin–orbit coupling", "program": "dft", "known_error": "In our tests on three crystals of molecules or rare-gas atoms the refractive index was 6 to 9% too high, partly because their relaxed cells are denser than the measured ones."}, "notes": ["The onsets rest on HSE06's gap, which is too narrow in such crystals, and leave out excitons, which lower a real edge and so take back much of that error, or reverse it. In our two tests, that gap lay 0.3 and 0.4 eV above the measured edge of absorption.", "Coordinates of k are in the reciprocal axes of the conventional cell.", "The remaining notes are on the crystal's structure and ground state.", "In a crystal of molecules, the gap in r²SCAN+rVV10 was typically 35 to 45% narrower than by G₀W₀ in our tests."], "values": {"refractive_index_at_long_wavelengths": 1.57, "electronic_permittivity": 2.45, "refractive_index_at_589_nm": 1.58, "refractive_index_at_589_nm_by_polarisation": {"at 14° from a": 1.54, "at 37° from c": 1.58, "along b": 1.61}, "birefringence_at_long_wavelengths": 0.072, "birefringence_at_589_nm": 0.076, "abbe_number": 70, "onset_of_direct_absorption_at_1_per_μm_eV": 7.3, "onset_above_band_gap_eV": 0.57, "onset_of_direct_absorption_at_10_per_μm_eV": 7.6, "direct_absorption_at_589_nm_per_μm": 0, "efficiency_of_an_ideal_solar_cell_0.5_μm_thick_by_direct_absorption_percent": 0.0}, "structure": {"cell": {"a": 13.281, "b": 10.957, "c": 9.526, "beta": 113.91}, "sites": [["C", "4a", 0, 0.0067, 0], ["C", "4a", 0.0448, 0.4128, 0.3291], ["C", "4a", 0.0596, 0.2124, 0.9276], ["C", "4a", 0.0875, 0.106, 0.0394], ["C", "4a", 0.1219, 0.4085, 0.4977], ["C", "4a", 0.1557, 0.281, 0.5609], ["C", "4a", 0.2398, 0.2809, 0.7266], ["C", "4a", 0.2691, 0.1519, 0.7872], ["C", "4a", 0.3306, 0.3716, 0.3303], ["C", "4a", 0.3463, 0.1439, 0.9538], ["C", "4a", 0.3555, 0.2362, 0.3527], ["C", "4a", 0.3851, 0.4494, 0.475], ["H", "4a", 0.0311, 0.1842, 0.8077], ["H", "4a", 0.0264, 0.0608, 0.5923], ["H", "4a", 0.0826, 0.4562, 0.5633], ["H", "4a", 0.0818, 0.2321, 0.5523], ["H", "4a", 0.1053, 0.1426, 0.1541], ["H", "4a", 0.1326, 0.2694, 0.9537], ["H", "4a", 0.1643, 0.0655, 0.0442], ["H", "4a", 0.1939, 0.4638, 0.5106], ["H", "4a", 0.1876, 0.2312, 0.4881], ["H", "4a", 0.1953, 0.0993, 0.7727], ["H", "4a", 0.207, 0.3317, 0.7978], ["H", "4a", 0.2408, 0.3791, 0.286], ["H", "4a", 0.307, 0.1017, 0.7215], ["H", "4a", 0.3151, 0.3286, 0.7374], ["H", "4a", 0.3132, 0.1942, 0.4173], ["H", "4a", 0.3287, 0.1908, 0.2417], ["H", "4a", 0.3353, 0.4693, 0.9662], ["H", "4a", 0.3534, 0.4066, 0.2394], ["H", "4a", 0.3884, 0.3982, 0.5759], ["H", "4a", 0.4227, 0.0264, 0.1161], ["H", "4a", 0.486, 0.1207, 0.3943], ["H", "4a", 0.4948, 0.4574, 0.897], ["H", "4a", 0.4908, 0.191, 0.5558], ["O", "4a", 0.0032, 0.4825, 0.7783], ["O", "4a", 0.0271, 0.3191, 0.2484], ["O", "4a", 0.3665, 0.0295, 1.0025], ["O", "4a", 0.3854, 0.2324, 0.0357], ["N", "4a", 0.4746, 0.2042, 0.4397]], "relaxed_in": "r²SCAN+rVV10", "starting_structure": "a measured one from the Crystallography Open Database"}, "ground_state": {"method": "r²SCAN+rVV10", "program": "dft", "energy_above_hull_meV_per_atom": 84, "magnetic_order": "none"}, "notes_on_the_results": {"notes": ["Every transition is moved up by 1.34 eV, which makes the least direct gap 6.73 eV, as in HSE06. That is also its band gap, to within 0.02 eV.", "The transition across r²SCAN+rVV10's least direct gap, at the zone-boundary point k = (0.5, 0.5, 0), is forbidden or nearly so: its Kane energy 2|p|²/m is under 0.01 eV. The first transition at that point whose mean Kane energy is 1 eV or more lies 1.47 eV higher.", "Direct absorption that is under 1 per μm, but can still matter in a thick piece, begins at the least direct gap of 6.73 eV.", "Some polarisation reaches 1 per μm at 7.09 eV, and at 7.42 eV all of them do, a spread of 0.33 eV. The first polarisation lies at 22° from a and the last at 27° from a, 5° apart. In between, the strongest absorption falls back to 0.59 per μm, at 7.18 eV.", "Up to 14 eV, the mean ε₂, smoothed by 0.1 eV, has a peak of 2.0 at 8.3 eV.", "The remaining notes are on the crystal's structure and ground state.", "Its volume ends 5% smaller than in the measured structure from which it began. The calculation leaves out thermal and zero-point expansion."]}, "run_times": {"this_property": ["HSE06 single point with band energies (80 atoms, 9 k-points, bands at 6 k-points): 1.9 min on 16 vCPUs (AMD EPYC).", "r²SCAN+rVV10 single point with independent-particle optics (80 atoms, 32 k-points, 270 bands, k·p interpolation between the k-points): 95 s on 16 vCPUs (Intel Xeon).", "r²SCAN+rVV10 single point with independent-particle optics (80 atoms, 32 k-points, 1 k-point for the optics, 120 empty bands): 59 s on 16 vCPUs (Intel Xeon).", "Together these used 71 vCPU-minutes."]}}